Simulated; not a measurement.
{"series": "La on In's site in different crystals", "what_changes": "the host, in order of its band gap", "about": "These values are gathered from the members' own records, and the series may have further members that aren't given here. A pair of members is compared in the methods that have both. The methods disagree on it if two put it in opposite orders, each by more than any stated margin, and it's otherwise too close to tell if one is within that margin. Signs are counted likewise. A percentage is null where the mean size is within the margin. Agreement between methods doesn't show that they're right.", "quantities": [{"quantity": "the donor level, at which it stops being positive, in eV below the conduction-band bottom", "methods_and_checks": ["Each member is one guest atom in a supercell at one k-point, corrected for the cell's size, and usually by a larger cell in r²SCAN, which in narrow gaps has four. With VASP its structures were searched for in PBEsol and relaxed in r²SCAN, with rVV10 where that is named. The hybrids HSE06 and DD-RSH-CAM, in our DFT code, start mainly from those and from each other's, and r²SCAN's levels are set against HSE06's band edges, so the three aren't independent. Spin–orbit coupling is left out. Where an element has several sites, members may be on different ones. A value that isn't settled is left out, and the members' own records have further doubts. On 104 measured levels r²SCAN was 14% of the gap off on average, which passed our mark. It missed on 3d metals on a site and in Ge. On 105 measured levels HSE06 was 13% of the gap off on average, which passed our mark. It missed on 3d metals on a site, on interstitials and in Ge. On 98 measured levels DD-RSH-CAM was 16% of the gap off on average, which passed our mark. It missed on 3d metals on a site, on interstitials, in Ge, on single acceptors, on interstitial hydrogen and on 3d metals. The tests of the method as it's run here weren't blind: the calculation, and our rules for which values count, were refined after results on those cases had been seen, though nothing was fitted to them. In earlier blind tests against measurement, all three passed our mark on hydrogen and missed it on single donors, and r²SCAN passed it on 3d metals and missed it on single acceptors. A level in the gap is never negative, so the tally of signs says nothing here."], "members": [{"member": "InN (P6_3mc)", "note": "None was found in each method."}, {"member": "InSb (F-43m)", "note": "None was found in each method."}, {"member": "In3AlAs4 (P-43m)", "note": "None was found in each method."}, {"member": "In2O3 (Ia-3)", "note": "It rests on a trapped carrier's orbital in r²SCAN. It isn't settled in HSE06.", "r²SCAN": 2.1, "DD-RSH-CAM": 2.47}, {"member": "ZnInGaO4 (R3m)", "note": "None was found in r²SCAN. It isn't settled in HSE06 and DD-RSH-CAM."}, {"member": "InAl3As4 (P-43m)", "note": "It rests on a trapped carrier's orbital in r²SCAN. None was found in HSE06.", "r²SCAN": 2.05, "DD-RSH-CAM": 2.17}, {"member": "InAlP2 (P-4m2)", "note": "None was found in each method."}, {"member": "InAl3P4 (P-43m)", "note": "It rests on a trapped carrier's orbital in r²SCAN.", "r²SCAN": 2.2, "HSE06": 2.33, "DD-RSH-CAM": 2.35}, {"member": "InAl7N8 (Cm)", "note": "It rests on a trapped carrier's orbital in r²SCAN.", "r²SCAN": 3.48, "HSE06": 3.8, "DD-RSH-CAM": 3.9}], "agreement": {"margin": 0.05, "all methods": {"on_each_member's_sign": {"agree": 4, "disagree": 0}, "on_each_pair's_order": {"agree": 4, "disagree": 1, "too_close_to_tell": 1}}, "DD-RSH-CAM against r²SCAN": {"on_each_member's_sign": {"agree": 4, "disagree": 0}, "on_each_pair's_order": {"agree": 4, "disagree": 1, "too_close_to_tell": 1}, "mean_difference": 0.265, "mean_absolute_difference_as_percent_of_the_mean_size": 10.8, "mean_absolute_difference_in_changes_between_members_as_percent_of_their_mean_size": 25.5}, "HSE06 against r²SCAN": {"on_each_member's_sign": {"agree": 2, "disagree": 0}, "on_each_pair's_order": {"agree": 1, "disagree": 0}, "mean_difference": 0.225, "mean_absolute_difference_as_percent_of_the_mean_size": 7.9, "mean_absolute_difference_in_changes_between_members_as_percent_of_their_mean_size": 14.8}}}, {"quantity": "formation energy from the elements at 0 K, with the Fermi level in mid-gap, in eV", "methods_and_checks": ["The guest comes from its element at 0 K, and any atom that it replaces returns to its own, so no compound limits their chemical potentials. The Fermi level is in the middle of HSE06's gap, and each method has its own lowest charge there. The elements have r²SCAN's structures and magnetic orders in each method, but for weak moments and moves worth under 0.05 eV, and any change that r²SCAN found in a larger supercell is added in each. Unless it's noted otherwise, the r²SCAN and rev-vdW-DF2 values are VASP's, shifted by our DFT code's difference from it on single points in r²SCAN. The HSE06 value comes from the same code and supercells as its levels, with no dispersion forces. The rev-vdW-DF2 value comes from single points in VASP on r²SCAN's structures and spins, at each charge within 0.5 eV of the lowest in r²SCAN. HSE06's and rev-vdW-DF2's formation energies haven't been checked against measurements."], "members": [{"member": "InN (P6_3mc)", "note": "HSE06's value rests on elemental La, and a hybrid is poorly suited to a metal with partly filled d bands.", "r²SCAN": -2.29, "HSE06": -2.45, "rev-vdW-DF2": -2.22}, {"member": "InSb (F-43m)", "note": "HSE06's value rests on elemental La, and a hybrid is poorly suited to a metal with partly filled d bands.", "r²SCAN+rVV10": -0.57, "HSE06": -0.41, "rev-vdW-DF2": -0.7}, {"member": "In3AlAs4 (P-43m)", "note": "HSE06's value rests on elemental La, and a hybrid is poorly suited to a metal with partly filled d bands.", "r²SCAN+rVV10": -0.81, "HSE06": -0.8, "rev-vdW-DF2": -0.52}, {"member": "In2O3 (Ia-3)", "note": "HSE06's value rests on elemental La, and a hybrid is poorly suited to a metal with partly filled d bands.", "r²SCAN": -3.56, "HSE06": -3.86, "rev-vdW-DF2": -3.54}, {"member": "ZnInGaO4 (R3m)", "r²SCAN": -3.6, "rev-vdW-DF2": -3.59}, {"member": "InAl3As4 (P-43m)", "note": "HSE06's value rests on elemental La, and a hybrid is poorly suited to a metal with partly filled d bands.", "r²SCAN": -0.28, "HSE06": -0.32, "rev-vdW-DF2": -0.06}, {"member": "InAlP2 (P-4m2)", "note": "HSE06's value rests on elemental La, and a hybrid is poorly suited to a metal with partly filled d bands.", "r²SCAN": -0.59, "HSE06": -0.67, "rev-vdW-DF2": -0.47}, {"member": "InAl3P4 (P-43m)", "note": "HSE06's value rests on elemental La, and a hybrid is poorly suited to a metal with partly filled d bands.", "r²SCAN": -0.23, "HSE06": -0.32, "rev-vdW-DF2": -0.12}, {"member": "InAl7N8 (Cm)", "note": "HSE06's value rests on elemental La, and a hybrid is poorly suited to a metal with partly filled d bands.", "r²SCAN": 0.01, "HSE06": -0.15, "rev-vdW-DF2": -0.09}], "agreement": {"margin": 0.1, "all methods": {"on_each_member's_sign": {"agree": 7, "disagree": 0, "too_close_to_tell": 2}, "on_each_pair's_order": {"agree": 25, "disagree": 2, "too_close_to_tell": 7}}, "HSE06 against rev-vdW-DF2": {"on_each_member's_sign": {"agree": 6, "disagree": 0, "too_close_to_tell": 2}, "on_each_pair's_order": {"agree": 20, "disagree": 2, "too_close_to_tell": 6}, "mean_difference": -0.158, "mean_absolute_difference_as_percent_of_the_mean_size": 23.8, "mean_absolute_difference_in_changes_between_members_as_percent_of_their_mean_size": 15.2}, "r²SCAN against rev-vdW-DF2": {"on_each_member's_sign": {"agree": 5, "disagree": 0, "too_close_to_tell": 2}, "on_each_pair's_order": {"agree": 17, "disagree": 0, "too_close_to_tell": 4}, "mean_difference": -0.0643, "mean_absolute_difference_as_percent_of_the_mean_size": 6.4, "mean_absolute_difference_in_changes_between_members_as_percent_of_their_mean_size": 6.5}, "r²SCAN+rVV10 against rev-vdW-DF2": {"on_each_member's_sign": {"agree": 2, "disagree": 0}, "on_each_pair's_order": {"agree": 0, "disagree": 1}, "mean_difference": -0.08, "mean_absolute_difference_as_percent_of_the_mean_size": 34.4, "mean_absolute_difference_in_changes_between_members_as_percent_of_their_mean_size": 233.3}}}]}